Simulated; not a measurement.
{"formula": "CsRbAuCl", "space_group": "R3m", "property": "effective masses", "method": {"name": "r²SCAN+rVV10 without spin–orbit coupling or phonons, as the bare bands' conductivity masses, averaged over each edge's carriers at 300 K", "program": "The DFT code and BoltzTraP2 26.3.1", "known_error": "We have no test on bands as narrow as its holes', whose masses depend strongly on the functional, and whose real carriers often hop as small polarons, while in our tests the electrons' masses of 12 semiconductors were 8% off HSE06's."}, "notes": ["A carrier's mass is the harmonic mean over directions.", "The distance to the next band is the least at one k-point, among the states within 0.1 eV of the edge.", "Spin–orbit coupling on its heavy atoms can change the masses markedly.", "Values are capped at 50 mₑ. A heavier mass is only rough, and the interpolation's noise can make it far too light.", "Coordinates of k are in the reciprocal axes of the conventional cell.", "The remaining notes are on the crystal's structure and ground state.", "In our tests on compounds of Rh, Ir, Pd, Pt or Au with oxygen or a halogen, the gap in r²SCAN+rVV10 was typically 30 to 50% narrower than HSE06's, which may itself be too wide."], "values": {"electron_mass_mₑ": 0.46, "electron_masses_by_direction_mₑ": {"in the ab plane": 0.5, "along c": 0.39}, "electron_density_of_states_mass_mₑ": 0.45, "effective_density_of_conduction_states_at_300_K_per_cm3": 7.7e+18, "conduction_bottom_at": "zone-boundary point k = (0, 0, 1.5)", "distance_to_the_next_conduction_band_eV": 2.41, "hole_mass_mₑ": 3.4, "hole_masses_by_direction_mₑ": {"in the ab plane": 2.3, "along c": "over 50"}, "hole_density_of_states_mass_mₑ": 9.2, "effective_density_of_valence_states_at_300_K_per_cm3": 7e+20, "valence_top_at": "near k = (0.29, 0.36, 1)", "distance_to_the_next_valence_band_eV": 0.96}, "structure": {"cell": {"a": 4.799, "c": 24.282}, "sites": [["Cs", "3a", 0, 0, 0], ["Rb", "3a", 0, 0, 0.4914], ["Au", "3a", 0, 0, 0.2424], ["Cl", "3a", 0, 0, 0.7514]], "relaxed_in": "r²SCAN+rVV10", "starting_structure": "a calculated one from the Alexandria database"}, "ground_state": {"method": "r²SCAN+rVV10", "program": "dft", "energy_above_hull_meV_per_atom": 73, "magnetic_order": "none"}, "notes_on_the_results": {"notes": ["Holes, whose edge lies at a point near k = (0.29, 0.36, 1): 2.32 mₑ in the ab plane and 63 along c, with a harmonic mean of 3.42. Their density-of-states mass, with all bands and valleys, is 9.18 mₑ. At the edge's own wavevector, the next band lies 1.09 eV lower. Among the states within 0.1 eV of the edge, that vertical distance falls to about 0.96 eV."]}, "run_times": {"this_property": ["r²SCAN+rVV10 single point with band energies, 3 runs (4 atoms, 64 k-points): from 5 s (bands at 1 k-point) to 23 s (bands at 210 k-points) on 4 vCPUs (Intel Xeon), summing to 43 s.", "r²SCAN+rVV10 single point with band energies, 3 runs (4 atoms, 64 k-points): from 9 s to 19 s (both of those: bands at 320 k-points) on 16 vCPUs (Intel Xeon), summing to 42 s.", "BoltzTraP2, band interpolation and Boltzmann transport (4 atoms, 2 bands, 475 irreducible k-points): 3 s on 4 vCPUs (AMD EPYC).", "Together these used 14 vCPU-minutes."]}}